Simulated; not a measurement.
{"formula": "La3Pd3Te4", "space_group": "I-43d", "property": "Bader charges", "method": {"name": "r²SCAN+rVV10, with Bader's analysis of the density", "program": "our DFT code", "known_error": "In our tests on over 100 crystals, our DFT code's and VASP's mean charges of an element differed by 0.01 e in the median, and by about 0.3 e at most, in perchlorates, where our DFT code's match a calculation with all the electrons."}, "notes": ["A Bader charge is not an oxidation state: in a salt it's usually smaller, and in an alloy it also counts how the atoms share the space.", "Our own script averages the atoms' charges, and gives any maximum of the density on a bond between two like atoms of a non-metal or metalloid to those atoms.", "Electrons between the atoms, as in an electride, count as an atom's unless the density has a maximum there.", "The values leave out spin–orbit coupling."], "values": {"mean_charges_e": {"La": 1.6, "Pd": -0.64, "Te": -0.72}, "mean_basin_volumes_Å3": {"La": 22.0, "Pd": 20.6, "Te": 31.2}}, "structure": {"cell": {"a": 10.037}, "sites": [["La", "12a", 0.375, 0, 0.25], ["Pd", "12b", 0.875, 0, 0.25], ["Te", "16c", 0.0817, 0.0817, 0.0817]], "relaxed_in": "r²SCAN+rVV10", "starting_structure": "a calculated one from the Alexandria database"}, "ground_state": {"method": "r²SCAN+rVV10", "program": "our DFT code", "energy_above_hull_meV_per_atom": 5, "magnetic_order": "none"}, "run_times": {"this_property": ["Our DFT code, r²SCAN+rVV10 single point with Bader charges (20 atoms, 6×6×6 k-mesh): 26 s on 16 vCPUs (AMD EPYC)."]}}